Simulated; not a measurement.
{"formula": "Sc6GeAs3P2", "space_group": "C2/m", "property": "orbital make-up of the electronic states", "method": {"name": "r²SCAN, with Löwdin's projections of the states", "program": "our DFT code", "known_error": "In our tests on 61 crystals, our DFT code and VASP agreed within 0.05 eV on a centre and 1 point on a share nine times in ten, but another choice of orbitals often changes a share by 10 to 60% of itself, and typically moves a centre by 0.1 eV, or by 0.3 for an early metal's d and 0.7 for a metal's p."}, "notes": ["Our DFT code projects the states on free atoms' orbitals, made orthogonal by Löwdin's method, and our own script averages over energy, so counts and shares are approximate.", "A shell's centre is the mean energy of the middle 80% of its filled states, over all its element's atoms, and its marks are the means around their 10% and 90% points. Its count includes its share of the bonds, so a formally empty shell has one too.", "Energies are from the Fermi level, and states are counted down to −17 eV. A shell may have gaps between its marks, so its centre is a mean and needn't be a level. Weight in a distant band can pull a mark far out, and the centre too.", "Densities of states are of both spins, and are converged to about 5%, except beside narrow peaks and in dips. Those at the Fermi level are averaged over about 0.1 eV, so beside a steep edge they take in its tail.", "The rest of the states lies in shells that aren't named, such as most elements' outer s, or in no orbital, as between the atoms. Most metals' empty p shells aren't projected on, so their neighbours' counts and shares take in part of that weight.", "The d shell of Sc is wide enough to take in part of the neighbours' states, so its weight in the filled states and at the Fermi level can be too high."], "structure": {"cell": {"a": 16.736, "b": 3.816, "c": 7.717, "beta": 103.05}, "sites": [["Sc", "4i", 0.1684, 0, 0.0906], ["Sc", "4i", 0.1693, 0, 0.5794], ["Sc", "4i", 0.4974, 0, 0.7443], ["Ge", "2a", 0, 0, 0], ["As", "2c", 0, 0, 0.5], ["As", "4i", 0.3343, 0, 0.167], ["P", "4i", 0.3327, 0, 0.665]], "relaxed_in": "r²SCAN", "starting_structure": "a calculated one from the Alexandria database"}, "values": {"filled_shells": {"Sc 3d": {"electrons_per_atom": 1.8, "centre_eV": null, "lower_mark_eV": null, "upper_mark_eV": -0.6}, "Ge 4s": {"electrons_per_atom": 1.5, "centre_eV": -7.92, "lower_mark_eV": -8.2, "upper_mark_eV": -6.3}, "Ge 4p": {"electrons_per_atom": 3.2, "centre_eV": -1.42, "lower_mark_eV": -3.5, "upper_mark_eV": -0.4}, "As 4s": {"electrons_per_atom": 1.6, "centre_eV": -10.45, "lower_mark_eV": -11.1, "upper_mark_eV": -9.2}, "As 4p": {"electrons_per_atom": 4.0, "centre_eV": -2.33, "lower_mark_eV": -3.9, "upper_mark_eV": -1.0}, "P 3p": {"electrons_per_atom": 4.1, "centre_eV": -2.49, "lower_mark_eV": -3.9, "upper_mark_eV": -1.2}}, "states_at_the_fermi_level_per_eV_per_atom": 0.21, "mean_states_per_eV_per_atom_in_ranges_from_the_fermi_level": {"−1.5 to 0 eV": 0.55, "−0.3 to 0 eV": 0.23, "0 to 0.3 eV": 0.19, "0 to 1.5 eV": 0.21}, "shares_at_the_fermi_level_percent": {"Sc 3d": 47, "Ge 4p": 26, "As 4p": 17, "P 3p": 7, "the rest": 3}, "states_at_the_fermi_level_per_eV_per_atom_of_its_element": {"Sc 3d": 0.19, "Ge 4s": 0.003, "Ge 4p": 0.64, "As 4s": 0.002, "As 4p": 0.14, "P 3p": 0.083}}, "ground_state": {"method": "r²SCAN", "program": "our DFT code", "energy_above_hull_meV_per_atom": 52, "magnetic_order": "none"}, "notes_on_the_results": {"notes": ["Part of Sc 3d lies far down, among the s bands, which pull its lower mark down to −7.0 eV, and can pull its centre too, which comes out at −2.13 eV, so neither is given as a value.", "Within 1.5 eV of the Fermi level the density of states, per eV and atom and averaged over about 0.1 eV, is highest (1.00) at the lower end of that range. Within 1.5 eV of the Fermi level it is lowest (0.14) at +0.45 eV."]}, "run_times": {"this_property": ["Our DFT code, r²SCAN single point with density of states (12 atoms, 500 k-points, 2,916-point k-mesh for the density of states): 86 s on 16 vCPUs (AMD EPYC)."]}}